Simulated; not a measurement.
{"formula": "K2NiCl3F", "space_group": "Immm", "property": "magnetic ground state among collinear orders", "method": {"name": "r²SCAN+U (U = 2.4 eV on Ni)", "program": "dft", "known_error": "On oxides and halides with a U in our tests, it told rightly whether a magnet has a net moment or is an antiferromagnet in 158 of 184, missed measured ordered moments by 0.3 μB on average, and gave an order to 10 of 11 that really have none. Its competing phases and elements may have used any of our builds. Put on one zero, their energies agreed within 0.13 meV per atom in nine of ten, but about one magnetic run in fifty ended in another state."}, "notes": ["The moments are spins alone, and a site's is that within a sphere whose radius is about 0.4 of its atom's shortest bond.", "A label such as Cl2 counts that element's sites, in the structure's order.", "In our tests on five chlorides and bromides, the gap in r²SCAN with a U was up to 1.5 eV too narrow. We have tested no fluoride, whose gap may be several eV too narrow."], "caution": "Some of these results are doubtful; see the notes after them.", "values": {"magnetic_order": "antiferromagnetic", "kind_of_order_is_decided_in_this_method": true, "net_moment_μB_per_formula_unit": 0.0, "site_moments_μB": {"Ni": [1.68, -1.68], "Cl2": [0.03, -0.03]}, "list_of_orders": [{"order": "the ground state's order (spins opposed in all of the Ni–Ni pairs at 4.08 Å, all at 4.88 Å and half at 8.50 Å)", "energy_meV_per_magnetic_atom": -64}, {"order": "spins opposed in none of the Ni–Ni pairs at 4.08 Å, all at 4.88 Å and half at 8.50 Å", "energy_meV_per_magnetic_atom": -41}, {"order": "spins opposed in all of the Ni–Ni pairs at 4.08 Å, none at 4.88 Å and half at 8.50 Å", "energy_meV_per_magnetic_atom": -25}, {"order": "spins opposed in none of the Ni–Ni pairs at 4.08 Å, none at 4.88 Å and all at 8.50 Å", "energy_meV_per_magnetic_atom": -0.1}, {"order": "parallel spins", "energy_meV_per_magnetic_atom": 0}]}, "structure": {"cell": {"a": 4.076, "b": 4.879, "c": 15.768}, "sites": [["K", "4i", 0, 0, 0.3555], ["Ni", "2a", 0, 0, 0], ["Cl", "2d", 0.5, 0, 0.5], ["Cl", "4i", 0, 0, 0.1552], ["F", "2b", 0, 0.5, 0.5]], "relaxed_in": "r²SCAN+U (U = 2.4 eV on Ni)", "starting_structure": "a calculated one from the Alexandria database"}, "ground_state": {"method": "r²SCAN+U", "program": "dft", "energy_above_hull_meV_per_atom": 25}, "notes_on_the_results": {"notes": ["By their coarse meshes of k-points, the list's energies can be several meV off.", "Spins are opposed in all of the Ni–Ni pairs at 4.08 Å and in all at 4.88 Å. The spins form alternating (110) layers, 3.1 Å apart. The pairs that Cl or F bridges at over 140° are Ni–F–Ni at 4.08 Å (180°), all opposed; and Ni–Cl–Ni at 4.88 Å (180°), all opposed.", "This is the lowest state found from six collinear starts. The list's distances and energies, per Ni, are from rougher runs with fewer k-points, on the structure relaxed from parallel spins. With the full k-points, and relaxed only where that promised a gain, this state lies 64 meV per Ni below parallel spins. Relaxing this order promised next to no gain, so its structure is the one to which the parallel start relaxed. The list leaves out the state without moments, which lies at +1968."]}}